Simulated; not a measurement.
{"material": "amorphous Er₀.₆La₀.₄O₁.₅ on GaN", "family": "amorphous insulators on GaN and silicon carbide", "design": {"channel": "GaN", "host": "Er", "guest": "La", "share": 0.4, "nitrogen": 0}, "what": "one periodic stack of amorphous Er₀.₆La₀.₄O₁.₅ and GaN(0001), with two interfaces", "formula": "Er24Ga120La16H18N120O69", "method": "Quenched from the melt with the learned potential PET-MAD, and partly relaxed in r²SCAN (our DFT code) with the channel's inner planes held. The barriers use this stack's line-up, HSE06 edges for the channel, and dielectric-dependent PBE0 edges for the vibrating glass. The channel is two mirrored halves, whose backs are capped with hydrogen and face each other across a gap.", "check_against_measurements": {"summary": "Barriers for holes were compared with 18 photoemission values from three groups, mostly of simple oxides on GaN. A change of insulator within one group's values was 0.63 eV off, against 1.03 eV for predicting no change, but among the metal oxides alone it was hardly better than predicting no change. Barriers for electrons failed the same check (1.6 eV off, no better than no change), and oxynitrides, the interface's own dipole and the other properties are unchecked.", "properties": {"barrier for holes": {"bar": "missed, with an error in a change of 0.63 eV, where 0.5 was allowed and predicting no change gives 1.03", "least_change_taken_as_resolved": "0.65 eV"}}, "failed": {"barrier for electrons": "an error in a change of 1.63 eV, against a bar of 0.50 and 1.60 for predicting no change"}}, "known_limit": "Against 12 measured cases on GaN and SiC, ten of this method's conduction edges were within about 0.8 eV, as often high as low. MgO's was about 3 eV too low, and that of an oxide of Al and Ti 1.5 eV too high. So a change in the barrier for electrons between insulators was no better than predicting none. Where our DFT code holds a lanthanide's 4f shell in the core, it uses pslibrary's PAW files with an added f projector. That projector was set by agreement with VASP, so a repeat in VASP isn't wholly independent.", "caveats": ["The learned potential treated Er as Y. DFT has Er with its 4f shell in the core, so the edges leave out any 4f levels.", "By our own rule, a cell is partly crystallised if its cations' strongest Bragg peak is over half a perfect crystal's. Glassy ones have 0.15 to 0.4 of it, and some lie between.", "The hybrid's gaps of these glasses can miss those of real films by about 2 eV either way. Silica's is 9.9 eV against a measured 8.9 (Afanas'ev and Stesmans, 2000), and MgO's barriers on GaN are 2.3 eV for holes and 0.1 for electrons, against a measured 1.2 and 2.8 (Supardan and colleagues, 2019)."], "quench_ps": 13.8, "partly_crystallised": false, "strongest_bragg_peak_of_the_cations": 0.272, "barriers_ev": {"electrons": 1.704, "holes": 0.59}, "r2scan_gap_at_one_k_point_ev": 2.106, "largest_force_left_ev_angstrom": 0.343, "structure_from_learned_potential": {"lattice_angstrom": [[9.567, 5.524, 0.0], [-9.567, 5.524, 0.0], [0.0, 0.0, 46.659]], "sites_fractional": [["Ga", 0.0078, 0.5039, 0.6014], ["Ga", 0.1667, 0.8321, 0.6005], ["Ga", 0.0011, 0.9991, 0.6019], ["Ga", 0.1691, 0.3287, 0.6027], ["Ga", 0.3356, 0.6618, 0.6017], ["Ga", 0.3309, 0.1612, 0.6024], ["Ga", 0.4979, 0.4929, 0.6044], ["Ga", 0.6642, 0.83, 0.6011], ["Ga", 0.4906, 0.9863, 0.6017], ["Ga", 0.6683, 0.3355, 0.6028], ["Ga", 0.8333, 0.6674, 0.5916], ["Ga", 0.8317, 0.1661, 0.5937], ["N", 0.1712, 0.6667, 0.587], ["N", 0.3323, 0.9978, 0.5868], ["N", 0.1657, 0.1629, 0.5875], ["N", 0.3341, 0.4943, 0.5881], ["N", 0.5004, 0.8285, 0.5867], ["N", 0.5003, 0.3302, 0.5886], ["N", 0.6627, 0.6617, 0.5875], ["N", 0.8326, 0.9984, 0.5875], ["N", 0.6617, 0.1629, 0.5888], ["N", 0.8368, 0.5, 0.5875], ["N", 0.0, 0.8343, 0.586], ["N", 0.0013, 0.3328, 0.5878], ["Ga", 0.1683, 0.6673, 0.5456], ["Ga", 0.3333, 0.0005, 0.5456], ["Ga", 0.1674, 0.1668, 0.546], ["Ga", 0.3337, 0.4994, 0.5463], ["Ga", 0.4992, 0.8326, 0.5455], ["Ga", 0.4992, 0.3331, 0.5466], ["Ga", 0.6629, 0.6653, 0.5448], ["Ga", 0.8335, 0.998, 0.5449], ["Ga", 0.6634, 0.1658, 0.5454], ["Ga", 0.8337, 0.4975, 0.5448], ["Ga", 0.0027, 0.8359, 0.5442], ["Ga", 0.0028, 0.3351, 0.5451], ["N", 0.0, 0.5, 0.532], ["N", 0.1667, 0.8333, 0.532], ["N", 0.0, 0.0, 0.532], ["N", 0.1667, 0.3333, 0.532], ["N", 0.3333, 0.6667, 0.532], ["N", 0.3333, 0.1667, 0.532], ["N", 0.5, 0.5, 0.532], ["N", 0.6667, 0.8333, 0.532], ["N", 0.5, 0.0, 0.532], ["N", 0.6667, 0.3333, 0.532], ["N", 0.8333, 0.6667, 0.532], ["N", 0.8333, 0.1667, 0.532], ["Ga", 0.0, 0.5, 0.49], ["Ga", 0.1667, 0.8333, 0.49], ["Ga", 0.0, 0.0, 0.49], ["Ga", 0.1667, 0.3333, 0.49], ["Ga", 0.3333, 0.6667, 0.49], ["Ga", 0.3333, 0.1667, 0.49], ["Ga", 0.5, 0.5, 0.49], ["Ga", 0.6667, 0.8333, 0.49], ["Ga", 0.5, 0.0, 0.49], ["Ga", 0.6667, 0.3333, 0.49], ["Ga", 0.8333, 0.6667, 0.49], ["Ga", 0.8333, 0.1667, 0.49], ["N", 0.1667, 0.6667, 0.4763], ["N", 0.3333, 1.0, 0.4763], ["N", 0.1667, 0.1667, 0.4763], ["N", 0.3333, 0.5, 0.4763], ["N", 0.5, 0.8333, 0.4763], ["N", 0.5, 0.3333, 0.4763], ["N", 0.6667, 0.6667, 0.4763], ["N", 0.8333, 1.0, 0.4763], ["N", 0.6667, 0.1667, 0.4763], ["N", 0.8333, 0.5, 0.4763], ["N", 0.0, 0.8333, 0.4763], ["N", 1.0, 0.3333, 0.4763], ["Ga", 0.1667, 0.6667, 0.4343], ["Ga", 0.3333, 1.0, 0.4343], ["Ga", 0.1667, 0.1667, 0.4343], ["Ga", 0.3333, 0.5, 0.4343], ["Ga", 0.5, 0.8333, 0.4343], ["Ga", 0.5, 0.3333, 0.4343], ["Ga", 0.6667, 0.6667, 0.4343], ["Ga", 0.8333, 1.0, 0.4343], ["Ga", 0.6667, 0.1667, 0.4343], ["Ga", 0.8333, 0.5, 0.4343], ["Ga", 0.0, 0.8333, 0.4343], ["Ga", 1.0, 0.3333, 0.4343], ["N", 0.0, 0.5, 0.4206], ["N", 0.1667, 0.8333, 0.4206], ["N", 0.0, 0.0, 0.4206], ["N", 0.1667, 0.3333, 0.4206], ["N", 0.3333, 0.6667, 0.4206], ["N", 0.3333, 0.1667, 0.4206], ["N", 0.5, 0.5, 0.4206], ["N", 0.6667, 0.8333, 0.4206], ["N", 0.5, 0.0, 0.4206], ["N", 0.6667, 0.3333, 0.4206], ["N", 0.8333, 0.6667, 0.4206], ["N", 0.8333, 0.1667, 0.4206], ["Ga", 0.0, 0.5, 0.3787], ["Ga", 0.1667, 0.8333, 0.3787], ["Ga", 0.0, 0.0, 0.3787], ["Ga", 0.1667, 0.3333, 0.3787], ["Ga", 0.3333, 0.6667, 0.3787], ["Ga", 0.3333, 0.1667, 0.3787], ["Ga", 0.5, 0.5, 0.3787], ["Ga", 0.6667, 0.8333, 0.3787], ["Ga", 0.5, 0.0, 0.3787], ["Ga", 0.6667, 0.3333, 0.3787], ["Ga", 0.8333, 0.6667, 0.3787], ["Ga", 0.8333, 0.1667, 0.3787], ["N", 0.1667, 0.6667, 0.365], ["N", 0.3333, 1.0, 0.365], ["N", 0.1667, 0.1667, 0.365], ["N", 0.3333, 0.5, 0.365], ["N", 0.5, 0.8333, 0.365], ["N", 0.5, 0.3333, 0.365], ["N", 0.6667, 0.6667, 0.365], ["N", 0.8333, 1.0, 0.365], ["N", 0.6667, 0.1667, 0.365], ["N", 0.8333, 0.5, 0.365], ["N", 0.0, 0.8333, 0.365], ["N", 1.0, 0.3333, 0.365], ["H", 0.3333, 1.0, 0.3431], ["H", 0.1667, 0.1667, 0.3431], ["H", 0.3333, 0.5, 0.3431], ["H", 0.5, 0.8333, 0.3431], ["H", 0.6667, 0.6667, 0.3431], ["H", 0.6667, 0.1667, 0.3431], ["H", 0.8333, 0.5, 0.3431], ["H", 0.0, 0.8333, 0.3431], ["H", 1.0, 0.3333, 0.3431], ["Ga", 0.9992, 0.4999, 0.9979], ["Ga", 0.1671, 0.8348, 0.001], ["Ga", 0.9981, 0.9947, 0.9972], ["Ga", 0.1708, 0.3351, 0.9962], ["Ga", 0.3329, 0.6682, 0.0084], ["Ga", 0.3308, 0.1631, 0.0002], ["Ga", 0.5054, 0.5035, 0.9999], ["Ga", 0.6626, 0.8322, 0.9997], ["Ga", 0.5008, 0.003, 0.9975], ["Ga", 0.6681, 0.336, 0.0018], ["Ga", 0.8348, 0.6638, 0.0003], ["Ga", 0.8348, 0.165, 0.0064], ["N", 0.1636, 0.664, 0.0141], ["N", 0.3357, 0.9994, 0.0142], ["N", 0.1625, 0.1658, 0.0121], ["N", 0.3343, 0.5002, 0.0134], ["N", 0.4993, 0.8369, 0.0141], ["N", 0.4981, 0.3332, 0.014], ["N", 0.6696, 0.6694, 0.014], ["N", 0.8328, 0.9973, 0.0134], ["N", 0.6676, 0.1658, 0.0139], ["N", 0.8369, 0.4999, 0.0146], ["N", 0.9998, 0.8333, 0.0139], ["N", 0.0033, 0.3342, 0.0122], ["Ga", 0.1641, 0.6664, 0.0566], ["Ga", 0.334, 0.0002, 0.0556], ["Ga", 0.1656, 0.1661, 0.0545], ["Ga", 0.3335, 0.4976, 0.0562], ["Ga", 0.5021, 0.8362, 0.0565], ["Ga", 0.4993, 0.333, 0.0557], ["Ga", 0.6674, 0.6667, 0.0556], ["Ga", 0.8341, 0.9982, 0.056], ["Ga", 0.6653, 0.1663, 0.0563], ["Ga", 0.8341, 0.5005, 0.0559], ["Ga", 0.9997, 0.8337, 0.0555], ["Ga", 0.0025, 0.3354, 0.0555], ["N", 0.0, 0.5, 0.0694], ["N", 0.1667, 0.8333, 0.0694], ["N", 0.0, 0.0, 0.0694], ["N", 0.1667, 0.3333, 0.0694], ["N", 0.3333, 0.6667, 0.0694], ["N", 0.3333, 0.1667, 0.0694], ["N", 0.5, 0.5, 0.0694], ["N", 0.6667, 0.8333, 0.0694], ["N", 0.5, 0.0, 0.0694], ["N", 0.6667, 0.3333, 0.0694], ["N", 0.8333, 0.6667, 0.0694], ["N", 0.8333, 0.1667, 0.0694], ["Ga", 0.0, 0.5, 0.1113], ["Ga", 0.1667, 0.8333, 0.1113], ["Ga", 0.0, 0.0, 0.1113], ["Ga", 0.1667, 0.3333, 0.1113], ["Ga", 0.3333, 0.6667, 0.1113], ["Ga", 0.3333, 0.1667, 0.1113], ["Ga", 0.5, 0.5, 0.1113], ["Ga", 0.6667, 0.8333, 0.1113], ["Ga", 0.5, 0.0, 0.1113], ["Ga", 0.6667, 0.3333, 0.1113], ["Ga", 0.8333, 0.6667, 0.1113], ["Ga", 0.8333, 0.1667, 0.1113], ["N", 0.1667, 0.6667, 0.125], ["N", 0.3333, 1.0, 0.125], ["N", 0.1667, 0.1667, 0.125], ["N", 0.3333, 0.5, 0.125], ["N", 0.5, 0.8333, 0.125], ["N", 0.5, 0.3333, 0.125], ["N", 0.6667, 0.6667, 0.125], ["N", 0.8333, 1.0, 0.125], ["N", 0.6667, 0.1667, 0.125], ["N", 0.8333, 0.5, 0.125], ["N", 0.0, 0.8333, 0.125], ["N", 1.0, 0.3333, 0.125], ["Ga", 0.1667, 0.6667, 0.167], ["Ga", 0.3333, 1.0, 0.167], ["Ga", 0.1667, 0.1667, 0.167], ["Ga", 0.3333, 0.5, 0.167], ["Ga", 0.5, 0.8333, 0.167], ["Ga", 0.5, 0.3333, 0.167], ["Ga", 0.6667, 0.6667, 0.167], ["Ga", 0.8333, 1.0, 0.167], ["Ga", 0.6667, 0.1667, 0.167], ["Ga", 0.8333, 0.5, 0.167], ["Ga", 0.0, 0.8333, 0.167], ["Ga", 1.0, 0.3333, 0.167], ["N", 0.0, 0.5, 0.1807], ["N", 0.1667, 0.8333, 0.1807], ["N", 0.0, 0.0, 0.1807], ["N", 0.1667, 0.3333, 0.1807], ["N", 0.3333, 0.6667, 0.1807], ["N", 0.3333, 0.1667, 0.1807], ["N", 0.5, 0.5, 0.1807], ["N", 0.6667, 0.8333, 0.1807], ["N", 0.5, 0.0, 0.1807], ["N", 0.6667, 0.3333, 0.1807], ["N", 0.8333, 0.6667, 0.1807], ["N", 0.8333, 0.1667, 0.1807], ["Ga", 0.0, 0.5, 0.2227], ["Ga", 0.1667, 0.8333, 0.2227], ["Ga", 0.0, 0.0, 0.2227], ["Ga", 0.1667, 0.3333, 0.2227], ["Ga", 0.3333, 0.6667, 0.2227], ["Ga", 0.3333, 0.1667, 0.2227], ["Ga", 0.5, 0.5, 0.2227], ["Ga", 0.6667, 0.8333, 0.2227], ["Ga", 0.5, 0.0, 0.2227], ["Ga", 0.6667, 0.3333, 0.2227], ["Ga", 0.8333, 0.6667, 0.2227], ["Ga", 0.8333, 0.1667, 0.2227], ["N", 0.1667, 0.6667, 0.2364], ["N", 0.3333, 1.0, 0.2364], ["N", 0.1667, 0.1667, 0.2364], ["N", 0.3333, 0.5, 0.2364], ["N", 0.5, 0.8333, 0.2364], ["N", 0.5, 0.3333, 0.2364], ["N", 0.6667, 0.6667, 0.2364], ["N", 0.8333, 1.0, 0.2364], ["N", 0.6667, 0.1667, 0.2364], ["N", 0.8333, 0.5, 0.2364], ["N", 0.0, 0.8333, 0.2364], ["N", 1.0, 0.3333, 0.2364], ["H", 0.3333, 1.0, 0.2582], ["H", 0.1667, 0.1667, 0.2582], ["H", 0.3333, 0.5, 0.2582], ["H", 0.5, 0.8333, 0.2582], ["H", 0.6667, 0.6667, 0.2582], ["H", 0.6667, 0.1667, 0.2582], ["H", 0.8333, 0.5, 0.2582], ["H", 0.0, 0.8333, 0.2582], ["H", 1.0, 0.3333, 0.2582], ["O", 0.6539, 0.9494, 0.8137], ["O", 0.5141, 0.0179, 0.9587], ["Er", 0.629, 0.4456, 0.7394], ["Er", 0.6274, 0.7465, 0.7955], ["O", 0.8375, 0.8855, 0.7761], ["Er", 0.5075, 0.9824, 0.8463], ["O", 0.8552, 0.1428, 0.9328], ["La", 0.5129, 0.606, 0.8646], ["O", 0.1482, 0.3435, 0.7063], ["O", 0.8455, 0.5039, 0.8192], ["O", 0.0408, 0.792, 0.8396], ["La", 0.8413, 0.8079, 0.7306], ["O", 0.843, 0.4408, 0.7539], ["O", 0.0175, 0.5119, 0.6403], ["O", 0.6636, 0.833, 0.6998], ["O", 0.1325, 0.5352, 0.8254], ["O", 0.3242, 0.1492, 0.6415], ["O", 0.5058, 0.4942, 0.6439], ["O", 0.8392, 0.6553, 0.961], ["Er", 0.9062, 0.7254, 0.7998], ["O", 0.4651, 0.7101, 0.7608], ["O", 0.9994, 0.4998, 0.9586], ["O", 0.7592, 0.7565, 0.8354], ["O", 0.3785, 0.2894, 0.8305], ["O", 0.931, 0.249, 0.8291], ["Er", 0.2734, 0.7729, 0.6674], ["O", 0.457, 0.4686, 0.7175], ["Er", 0.5017, 0.8462, 0.724], ["Er", 0.1194, 0.9486, 0.876], ["La", 0.8153, 0.3194, 0.9321], ["O", 0.0721, 0.0958, 0.8146], ["O", 0.4345, 0.5762, 0.8169], ["O", 0.5117, 0.5118, 0.9608], ["Er", 0.0174, 0.6251, 0.7313], ["O", 0.6912, 0.3537, 0.6415], ["O", 0.3987, 0.9418, 0.699], ["O", 0.1513, 0.5855, 0.7595], ["Er", 0.5122, 0.6652, 0.6681], ["Er", 0.8604, 0.0211, 0.8414], ["O", 0.3793, 0.7788, 0.9181], ["O", 0.0035, 0.7728, 0.759], ["La", 0.7921, 0.2501, 0.7235], ["La", 0.616, 0.9497, 0.9206], ["O", 0.9726, 0.9828, 0.6999], ["Er", 0.2863, 0.4982, 0.7384], ["Er", 0.4955, 0.3262, 0.9396], ["O", 0.983, 0.9802, 0.6404], ["O", 0.8262, 0.1751, 0.6746], ["Er", 0.0092, 0.6757, 0.933], ["La", 0.1951, 0.6538, 0.8737], ["Er", 0.4469, 0.2526, 0.8744], ["La", 0.0813, 0.1595, 0.9266], ["La", 0.8072, 0.3079, 0.8582], ["La", 0.1961, 0.3512, 0.8304], ["Er", 0.6376, 0.1073, 0.7874], ["Er", 0.8242, 0.9824, 0.6687], ["Er", 0.9771, 0.4165, 0.7893], ["O", 0.9393, 0.4594, 0.6964], ["La", 0.3137, 0.7043, 0.7995], ["O", 0.3467, 0.6563, 0.6406], ["Er", 0.128, 0.9658, 0.6715], ["O", 0.7889, 0.6007, 0.7098], ["O", 0.6415, 0.8304, 0.9612], ["O", 0.5944, 0.2696, 0.7109], ["O", 0.16, 0.3153, 0.6415], ["O", 0.858, 0.2038, 0.7681], ["O", 0.4071, 0.9513, 0.7996], ["O", 0.2697, 0.1161, 0.9061], ["O", 0.1904, 0.3583, 0.9572], ["O", 0.971, 0.972, 0.958], ["O", 0.2642, 0.4943, 0.8809], ["Er", 0.4001, 0.0984, 0.735], ["O", 0.6732, 0.3413, 0.9631], ["O", 0.5306, 0.2562, 0.7725], ["O", 0.1397, 0.8212, 0.6386], ["O", 0.0038, 0.0672, 0.8783], ["O", 0.1671, 0.825, 0.9622], ["O", 0.4437, 0.4191, 0.9033], ["O", 0.3269, 0.1504, 0.9613], ["O", 0.1654, 0.3605, 0.7792], ["O", 0.7075, 0.0653, 0.8705], ["O", 0.3445, 0.6583, 0.6996], ["La", 0.0382, 0.1262, 0.7662], ["O", 0.5809, 0.0486, 0.7437], ["Er", 0.8468, 0.6348, 0.8643], ["La", 0.5181, 0.1505, 0.666], ["O", 0.6172, 0.2119, 0.8283], ["O", 0.6693, 0.8221, 0.6399], ["O", 0.227, 0.0915, 0.7606], ["O", 0.3977, 0.7629, 0.8498], ["Er", 0.3215, 0.9701, 0.9337], ["Er", 0.6048, 0.4019, 0.8112], ["Er", 0.0319, 0.3624, 0.6696], ["O", 0.6333, 0.4645, 0.8582], ["O", 0.6141, 0.7409, 0.9052], ["O", 0.9284, 0.5101, 0.8926], ["O", 0.4612, 0.9552, 0.6401], ["O", 0.3051, 0.1279, 0.6966], ["Er", 0.7823, 0.782, 0.9371], ["O", 0.1695, 0.8177, 0.9026], ["La", 0.3215, 0.3226, 0.6779], ["O", 0.6821, 0.5834, 0.7793], ["La", 0.8652, 0.5661, 0.6653], ["La", 0.281, 0.071, 0.8073], ["La", 0.3743, 0.567, 0.9305], ["O", 0.0812, 0.7606, 0.6918], ["O", 0.9079, 0.7678, 0.9019], ["O", 0.3384, 0.0316, 0.8558], ["O", 0.5938, 0.2364, 0.905]]}, "structure_after_r2scan": {"lattice_angstrom": [[9.567, 5.524, 0.0], [-9.567, 5.524, 0.0], [0.0, 0.0, 46.659]], "sites_fractional": [["Ga", 0.0089, 0.5042, 0.6014], ["Ga", 0.169, 0.8329, 0.6018], ["Ga", 0.0034, 0.0005, 0.6024], ["Ga", 0.1706, 0.3301, 0.6037], ["Ga", 0.3374, 0.6648, 0.6036], ["Ga", 0.333, 0.1636, 0.603], ["Ga", 0.4991, 0.4963, 0.6054], ["Ga", 0.6667, 0.8335, 0.6023], ["Ga", 0.4927, 0.9901, 0.6027], ["Ga", 0.6717, 0.341, 0.6033], ["Ga", 0.8346, 0.6688, 0.5925], ["Ga", 0.8336, 0.168, 0.5946], ["N", 0.1736, 0.6685, 0.5875], ["N", 0.3334, 0.9993, 0.5873], ["N", 0.1677, 0.165, 0.5878], ["N", 0.3352, 0.4976, 0.5888], ["N", 0.502, 0.8312, 0.5875], ["N", 0.502, 0.3339, 0.589], ["N", 0.6644, 0.6647, 0.5881], ["N", 0.8348, 0.0002, 0.5878], ["N", 0.6639, 0.1664, 0.5892], ["N", 0.8392, 0.5022, 0.5871], ["N", 0.0025, 0.8351, 0.5866], ["N", 0.0035, 0.3336, 0.5878], ["Ga", 0.169, 0.6679, 0.5462], ["Ga", 0.3334, 0.0006, 0.5461], ["Ga", 0.1677, 0.1672, 0.5464], ["Ga", 0.3338, 0.5, 0.547], ["Ga", 0.4992, 0.8327, 0.5463], ["Ga", 0.4993, 0.3336, 0.5471], ["Ga", 0.6629, 0.6656, 0.5455], ["Ga", 0.8336, 0.9983, 0.5454], ["Ga", 0.6635, 0.166, 0.546], ["Ga", 0.834, 0.498, 0.545], ["Ga", 0.0032, 0.836, 0.5448], ["Ga", 0.0031, 0.3351, 0.5454], ["N", 0.0, 0.5, 0.532], ["N", 0.1667, 0.8333, 0.532], ["N", 0.0, 0.0, 0.532], ["N", 0.1667, 0.3333, 0.532], ["N", 0.3333, 0.6667, 0.532], ["N", 0.3333, 0.1667, 0.532], ["N", 0.5, 0.5, 0.532], ["N", 0.6667, 0.8333, 0.532], ["N", 0.5, 0.0, 0.532], ["N", 0.6667, 0.3333, 0.532], ["N", 0.8333, 0.6667, 0.532], ["N", 0.8333, 0.1667, 0.532], ["Ga", 0.0, 0.5, 0.49], ["Ga", 0.1667, 0.8333, 0.49], ["Ga", 0.0, 0.0, 0.49], ["Ga", 0.1667, 0.3333, 0.49], ["Ga", 0.3333, 0.6667, 0.49], ["Ga", 0.3333, 0.1667, 0.49], ["Ga", 0.5, 0.5, 0.49], ["Ga", 0.6667, 0.8333, 0.49], ["Ga", 0.5, 0.0, 0.49], ["Ga", 0.6667, 0.3333, 0.49], ["Ga", 0.8333, 0.6667, 0.49], ["Ga", 0.8333, 0.1667, 0.49], ["N", 0.1667, 0.6667, 0.4763], ["N", 0.3333, 1.0, 0.4763], ["N", 0.1667, 0.1667, 0.4763], ["N", 0.3333, 0.5, 0.4763], ["N", 0.5, 0.8333, 0.4763], ["N", 0.5, 0.3333, 0.4763], ["N", 0.6667, 0.6667, 0.4763], ["N", 0.8333, 1.0, 0.4763], ["N", 0.6667, 0.1667, 0.4763], ["N", 0.8333, 0.5, 0.4763], ["N", 0.0, 0.8333, 0.4763], ["N", 1.0, 0.3333, 0.4763], ["Ga", 0.1667, 0.6667, 0.4343], ["Ga", 0.3333, 1.0, 0.4343], ["Ga", 0.1667, 0.1667, 0.4343], ["Ga", 0.3333, 0.5, 0.4343], ["Ga", 0.5, 0.8333, 0.4343], ["Ga", 0.5, 0.3333, 0.4343], ["Ga", 0.6667, 0.6667, 0.4343], ["Ga", 0.8333, 1.0, 0.4343], ["Ga", 0.6667, 0.1667, 0.4343], ["Ga", 0.8333, 0.5, 0.4343], ["Ga", 0.0, 0.8333, 0.4343], ["Ga", 1.0, 0.3333, 0.4343], ["N", 0.0, 0.5, 0.4206], ["N", 0.1667, 0.8333, 0.4206], ["N", 0.0, 0.0, 0.4206], ["N", 0.1667, 0.3333, 0.4206], ["N", 0.3333, 0.6667, 0.4206], ["N", 0.3333, 0.1667, 0.4206], ["N", 0.5, 0.5, 0.4206], ["N", 0.6667, 0.8333, 0.4206], ["N", 0.5, 0.0, 0.4206], ["N", 0.6667, 0.3333, 0.4206], ["N", 0.8333, 0.6667, 0.4206], ["N", 0.8333, 0.1667, 0.4206], ["Ga", 0.0, 0.5, 0.3787], ["Ga", 0.1667, 0.8333, 0.3787], ["Ga", 0.0, 0.0, 0.3787], ["Ga", 0.1667, 0.3333, 0.3787], ["Ga", 0.3333, 0.6667, 0.3787], ["Ga", 0.3333, 0.1667, 0.3787], ["Ga", 0.5, 0.5, 0.3787], ["Ga", 0.6667, 0.8333, 0.3787], ["Ga", 0.5, 0.0, 0.3787], ["Ga", 0.6667, 0.3333, 0.3787], ["Ga", 0.8333, 0.6667, 0.3787], ["Ga", 0.8333, 0.1667, 0.3787], ["N", 0.1667, 0.6667, 0.365], ["N", 0.3333, 1.0, 0.365], ["N", 0.1667, 0.1667, 0.365], ["N", 0.3333, 0.5, 0.365], ["N", 0.5, 0.8333, 0.365], ["N", 0.5, 0.3333, 0.365], ["N", 0.6667, 0.6667, 0.365], ["N", 0.8333, 1.0, 0.365], ["N", 0.6667, 0.1667, 0.365], ["N", 0.8333, 0.5, 0.365], ["N", 0.0, 0.8333, 0.365], ["N", 1.0, 0.3333, 0.365], ["H", 0.3333, 1.0, 0.3431], ["H", 0.1667, 0.1667, 0.3431], ["H", 0.3333, 0.5, 0.3431], ["H", 0.5, 0.8333, 0.3431], ["H", 0.6667, 0.6667, 0.3431], ["H", 0.6667, 0.1667, 0.3431], ["H", 0.8333, 0.5, 0.3431], ["H", 0.0, 0.8333, 0.3431], ["H", 1.0, 0.3333, 0.3431], ["Ga", 0.9979, 0.4999, 0.9975], ["Ga", 0.1659, 0.8361, 0.0001], ["Ga", 0.9895, 0.9898, 0.9978], ["Ga", 0.1678, 0.3356, 0.9963], ["Ga", 0.3325, 0.6698, 0.0083], ["Ga", 0.3269, 0.1636, 0.9997], ["Ga", 0.5061, 0.5056, 0.9989], ["Ga", 0.6614, 0.8358, 0.0011], ["Ga", 0.4989, 0.0057, 0.9983], ["Ga", 0.6668, 0.3343, 0.0013], ["Ga", 0.835, 0.6634, 0.0017], ["Ga", 0.8327, 0.1632, 0.9955], ["N", 0.1628, 0.6658, 0.0136], ["N", 0.3325, 0.001, 0.014], ["N", 0.1583, 0.1642, 0.0119], ["N", 0.3345, 0.5012, 0.0129], ["N", 0.4967, 0.8389, 0.0149], ["N", 0.4963, 0.3338, 0.0133], ["N", 0.6686, 0.6704, 0.0141], ["N", 0.8308, 0.0008, 0.0132], ["N", 0.6692, 0.1663, 0.0129], ["N", 0.8351, 0.498, 0.0149], ["N", 0.9997, 0.8334, 0.0144], ["N", 0.0, 0.333, 0.0111], ["Ga", 0.1634, 0.6663, 0.0561], ["Ga", 0.3338, 0.0005, 0.0554], ["Ga", 0.1649, 0.166, 0.0543], ["Ga", 0.3331, 0.4973, 0.0558], ["Ga", 0.5016, 0.8365, 0.0567], ["Ga", 0.4993, 0.3329, 0.0552], ["Ga", 0.6671, 0.667, 0.0556], ["Ga", 0.8343, 0.0018, 0.0548], ["Ga", 0.6682, 0.1664, 0.0547], ["Ga", 0.8338, 0.4997, 0.0559], ["Ga", 0.0, 0.8343, 0.0556], ["Ga", 0.9992, 0.3324, 0.0538], ["N", 0.0, 0.5, 0.0694], ["N", 0.1667, 0.8333, 0.0694], ["N", 0.0, 0.0, 0.0694], ["N", 0.1667, 0.3333, 0.0694], ["N", 0.3333, 0.6667, 0.0694], ["N", 0.3333, 0.1667, 0.0694], ["N", 0.5, 0.5, 0.0694], ["N", 0.6667, 0.8333, 0.0694], ["N", 0.5, 0.0, 0.0694], ["N", 0.6667, 0.3333, 0.0694], ["N", 0.8333, 0.6667, 0.0694], ["N", 0.8333, 0.1667, 0.0694], ["Ga", 0.0, 0.5, 0.1113], ["Ga", 0.1667, 0.8333, 0.1113], ["Ga", 0.0, 0.0, 0.1113], ["Ga", 0.1667, 0.3333, 0.1113], ["Ga", 0.3333, 0.6667, 0.1113], ["Ga", 0.3333, 0.1667, 0.1113], ["Ga", 0.5, 0.5, 0.1113], ["Ga", 0.6667, 0.8333, 0.1113], ["Ga", 0.5, 0.0, 0.1113], ["Ga", 0.6667, 0.3333, 0.1113], ["Ga", 0.8333, 0.6667, 0.1113], ["Ga", 0.8333, 0.1667, 0.1113], ["N", 0.1667, 0.6667, 0.125], ["N", 0.3333, 1.0, 0.125], ["N", 0.1667, 0.1667, 0.125], ["N", 0.3333, 0.5, 0.125], ["N", 0.5, 0.8333, 0.125], ["N", 0.5, 0.3333, 0.125], ["N", 0.6667, 0.6667, 0.125], ["N", 0.8333, 1.0, 0.125], ["N", 0.6667, 0.1667, 0.125], ["N", 0.8333, 0.5, 0.125], ["N", 0.0, 0.8333, 0.125], ["N", 1.0, 0.3333, 0.125], ["Ga", 0.1667, 0.6667, 0.167], ["Ga", 0.3333, 1.0, 0.167], ["Ga", 0.1667, 0.1667, 0.167], ["Ga", 0.3333, 0.5, 0.167], ["Ga", 0.5, 0.8333, 0.167], ["Ga", 0.5, 0.3333, 0.167], ["Ga", 0.6667, 0.6667, 0.167], ["Ga", 0.8333, 1.0, 0.167], ["Ga", 0.6667, 0.1667, 0.167], ["Ga", 0.8333, 0.5, 0.167], ["Ga", 0.0, 0.8333, 0.167], ["Ga", 1.0, 0.3333, 0.167], ["N", 0.0, 0.5, 0.1807], ["N", 0.1667, 0.8333, 0.1807], ["N", 0.0, 0.0, 0.1807], ["N", 0.1667, 0.3333, 0.1807], ["N", 0.3333, 0.6667, 0.1807], ["N", 0.3333, 0.1667, 0.1807], ["N", 0.5, 0.5, 0.1807], ["N", 0.6667, 0.8333, 0.1807], ["N", 0.5, 0.0, 0.1807], ["N", 0.6667, 0.3333, 0.1807], ["N", 0.8333, 0.6667, 0.1807], ["N", 0.8333, 0.1667, 0.1807], ["Ga", 0.0, 0.5, 0.2227], ["Ga", 0.1667, 0.8333, 0.2227], ["Ga", 0.0, 0.0, 0.2227], ["Ga", 0.1667, 0.3333, 0.2227], ["Ga", 0.3333, 0.6667, 0.2227], ["Ga", 0.3333, 0.1667, 0.2227], ["Ga", 0.5, 0.5, 0.2227], ["Ga", 0.6667, 0.8333, 0.2227], ["Ga", 0.5, 0.0, 0.2227], ["Ga", 0.6667, 0.3333, 0.2227], ["Ga", 0.8333, 0.6667, 0.2227], ["Ga", 0.8333, 0.1667, 0.2227], ["N", 0.1667, 0.6667, 0.2364], ["N", 0.3333, 1.0, 0.2364], ["N", 0.1667, 0.1667, 0.2364], ["N", 0.3333, 0.5, 0.2364], ["N", 0.5, 0.8333, 0.2364], ["N", 0.5, 0.3333, 0.2364], ["N", 0.6667, 0.6667, 0.2364], ["N", 0.8333, 1.0, 0.2364], ["N", 0.6667, 0.1667, 0.2364], ["N", 0.8333, 0.5, 0.2364], ["N", 0.0, 0.8333, 0.2364], ["N", 1.0, 0.3333, 0.2364], ["H", 0.3333, 1.0, 0.2582], ["H", 0.1667, 0.1667, 0.2582], ["H", 0.3333, 0.5, 0.2582], ["H", 0.5, 0.8333, 0.2582], ["H", 0.6667, 0.6667, 0.2582], ["H", 0.6667, 0.1667, 0.2582], ["H", 0.8333, 0.5, 0.2582], ["H", 0.0, 0.8333, 0.2582], ["H", 1.0, 0.3333, 0.2582], ["O", 0.6879, 0.9746, 0.8162], ["O", 0.4947, 0.0157, 0.9593], ["Er", 0.6463, 0.4672, 0.74], ["Er", 0.6551, 0.7691, 0.7966], ["O", 0.8678, 0.9055, 0.779], ["Er", 0.5421, 0.014, 0.8472], ["O", 0.8339, 0.1547, 0.9554], ["La", 0.5489, 0.6286, 0.8653], ["O", 0.1723, 0.3755, 0.7066], ["O", 0.8769, 0.5284, 0.8173], ["O", 0.0635, 0.8143, 0.8404], ["La", 0.8719, 0.8304, 0.7319], ["O", 0.8653, 0.4585, 0.7545], ["O", 0.0174, 0.5071, 0.6399], ["O", 0.6823, 0.8506, 0.7005], ["O", 0.1544, 0.559, 0.8258], ["O", 0.3289, 0.1542, 0.642], ["O", 0.5057, 0.5068, 0.6448], ["O", 0.8403, 0.6521, 0.963], ["Er", 0.9317, 0.7487, 0.8008], ["O", 0.4937, 0.7363, 0.7619], ["O", 0.0008, 0.5131, 0.9581], ["O", 0.7771, 0.7649, 0.8364], ["O", 0.4241, 0.3363, 0.8318], ["O", 0.9607, 0.2677, 0.8295], ["Er", 0.2963, 0.7959, 0.6701], ["O", 0.4738, 0.4872, 0.7185], ["Er", 0.528, 0.8688, 0.7252], ["Er", 0.1584, 0.9961, 0.8697], ["La", 0.8186, 0.3318, 0.9326], ["O", 0.1134, 0.1177, 0.8212], ["O", 0.4623, 0.6132, 0.8186], ["O", 0.5222, 0.5211, 0.9594], ["Er", 0.0365, 0.6405, 0.7321], ["O", 0.6982, 0.3703, 0.6416], ["O", 0.4248, 0.9641, 0.7006], ["O", 0.1732, 0.6052, 0.7597], ["Er", 0.5232, 0.6808, 0.6695], ["Er", 0.8853, 0.0541, 0.8451], ["O", 0.3695, 0.8031, 0.9171], ["O", 0.0216, 0.7832, 0.7599], ["La", 0.8093, 0.2683, 0.7247], ["La", 0.6088, 0.9548, 0.9247], ["O", 0.9917, 0.9979, 0.6987], ["Er", 0.3089, 0.5233, 0.7392], ["Er", 0.4932, 0.3266, 0.9387], ["O", 0.9893, 0.9805, 0.6408], ["O", 0.8454, 0.1872, 0.6764], ["Er", 0.0012, 0.6865, 0.9327], ["La", 0.2163, 0.6902, 0.874], ["Er", 0.4825, 0.2839, 0.8743], ["La", 0.1015, 0.1441, 0.9308], ["La", 0.8417, 0.3473, 0.8566], ["La", 0.2288, 0.3862, 0.8322], ["Er", 0.6708, 0.1245, 0.7887], ["Er", 0.8387, 0.9937, 0.6695], ["Er", 0.007, 0.4414, 0.7886], ["O", 0.9621, 0.4792, 0.6971], ["La", 0.3416, 0.7324, 0.8007], ["O", 0.3537, 0.6688, 0.6427], ["Er", 0.143, 0.9785, 0.6715], ["O", 0.8101, 0.6193, 0.7112], ["O", 0.6247, 0.827, 0.963], ["O", 0.6086, 0.289, 0.7124], ["O", 0.1626, 0.3178, 0.6424], ["O", 0.8857, 0.2251, 0.7689], ["O", 0.4447, 0.9803, 0.8013], ["O", 0.2957, 0.1432, 0.9052], ["O", 0.1965, 0.3553, 0.9568], ["O", 0.9528, 0.9553, 0.9586], ["O", 0.2851, 0.5222, 0.8814], ["Er", 0.4223, 0.1187, 0.7351], ["O", 0.6682, 0.3439, 0.9625], ["O", 0.548, 0.2844, 0.773], ["O", 0.1477, 0.8226, 0.6402], ["O", 0.0164, 0.0744, 0.8825], ["O", 0.1629, 0.8343, 0.9611], ["O", 0.4679, 0.4387, 0.9024], ["O", 0.3149, 0.1539, 0.9603], ["O", 0.1938, 0.3864, 0.7805], ["O", 0.7425, 0.1007, 0.8731], ["O", 0.3701, 0.6861, 0.7014], ["La", 0.0635, 0.1461, 0.7721], ["O", 0.6014, 0.0686, 0.7456], ["Er", 0.8775, 0.6647, 0.8656], ["La", 0.5309, 0.1684, 0.6669], ["O", 0.6472, 0.2365, 0.8267], ["O", 0.6773, 0.8346, 0.6411], ["O", 0.2485, 0.1068, 0.7612], ["O", 0.422, 0.7993, 0.851], ["Er", 0.3138, 0.9724, 0.9323], ["Er", 0.6445, 0.4315, 0.8111], ["Er", 0.0442, 0.3745, 0.6706], ["O", 0.6766, 0.4791, 0.8587], ["O", 0.5976, 0.7495, 0.908], ["O", 0.9546, 0.5339, 0.8925], ["O", 0.4681, 0.968, 0.6413], ["O", 0.3202, 0.1394, 0.6971], ["Er", 0.7484, 0.7513, 0.9412], ["O", 0.1475, 0.8441, 0.9005], ["La", 0.331, 0.3353, 0.6799], ["O", 0.707, 0.6078, 0.7796], ["La", 0.8904, 0.5868, 0.6663], ["La", 0.3409, 0.1226, 0.8059], ["La", 0.3707, 0.5679, 0.9287], ["O", 0.1055, 0.7819, 0.6936], ["O", 0.8578, 0.7297, 0.9062], ["O", 0.3745, 0.0656, 0.8557], ["O", 0.6069, 0.2532, 0.9065]]}, "definitions": "The barrier for holes is the channel's valence edge less the insulator's, and that for electrons is the insulator's conduction edge less the channel's. By our own rule, the glass's valence edge passes over one filled level for every 20 anions, which in oxides usually puts it 0.2 to 0.7 eV under the highest, and with nitrogen can put it further. Its conduction edge passes over up to as many empty levels that are spread over fewer than ten atoms.", "run_times": ["r²SCAN and HSE06 on the channel's crystal in our DFT code (4 atoms): 11 s on 16 vCPUs (Intel Xeon).", "melt, quench and vibrations of the glass with PET-MAD, 6 runs (95 atoms): 1,516 to 1,742 s each on 4 vCPUs (AMD EPYC).", "r²SCAN relaxation of the glass in our DFT code, 6 runs (95 atoms): 236 to 958 s each on 16 vCPUs (Intel Xeon).", "levels of the glass in our DFT code, once with HSE06 and twice with dielectric-dependent PBE0, 6 runs (95 atoms): 348 to 632 s each on 16 vCPUs (Intel Xeon).", "melt and quench of the insulator on the channel with PET-MAD, 10 runs (277 atoms): 1,313 to 5,399 s each on 16 vCPUs (AMD EPYC).", "r²SCAN relaxation of the stack in our DFT code, 10 runs (367 atoms): 609 to 1,323 s each on 16 vCPUs (Intel Xeon)."]}